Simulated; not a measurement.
{"formula": "Gd2HgO4", "space_group": "C2/m", "property": "magnetic ground state among collinear orders", "method": {"name": "r²SCAN", "program": "dft", "known_error": "On compounds whose moments are Gd's in our tests, it told rightly whether a magnet has a net moment or is an antiferromagnet in 74 of 88, and gave a net moment to 14 of the 68 antiferromagnets. Its competing phases and elements may have used any of our builds. Put on one zero, their energies agreed within 0.13 meV per atom in nine of ten, but about one magnetic run in fifty ended in another state."}, "notes": ["The moments are spins alone, and a site's is that within a sphere whose radius is about 0.4 of its atom's shortest bond.", "A label such as Gd1 counts that element's sites, in the structure's order.", "The values with spin–orbit coupling rest on a further run, with no atom moved and the spins started along c. All the others leave it out.", "The gap in r²SCAN is typically 20 to 30% too narrow, by our tests."], "caution": "Some of these results are doubtful; see the notes after them.", "structure": {"cell": {"a": 13.679, "b": 3.687, "c": 10.134, "beta": 121.94}, "sites": [["Gd", "4i", 0.1195, 0, 0.4605], ["Gd", "4i", 0.3401, 0, 0.2001], ["Hg", "4i", 0.3864, 0, 0.8389], ["O", "4i", 0.0817, 0, 0.6533], ["O", "4i", 0.2686, 0, 0.3875], ["O", "4i", 0.298, 0, 0.9441], ["O", "4i", 0.4645, 0, 0.7204]], "relaxed_in": "r²SCAN", "starting_structure": "a calculated one from the Materials Project"}, "values": {"magnetic_order": "antiferromagnetic", "kind_of_order_is_decided_in_this_method": false, "net_moment_μB_per_formula_unit": 0.0, "site_moments_μB": {"Gd1": [6.85, -6.85], "Gd2": [6.84, -6.84]}, "with_spin_orbit": {"sizes_of_spin_moments_μB": {"Gd": 6.81}}, "without_it_on_the_same_k_points": {"sizes_of_spin_moments_μB": {"Gd": 6.85}}, "list_of_orders": [{"order": "the ground state's order (spins opposed in all of the Gd1–Gd2 pairs at 3.68 Å, all of the Gd2–Gd2 pairs at 3.92 Å, none of the Gd1–Gd2 pairs at 4.95 Å and none at 6.31 Å)", "energy_meV_per_magnetic_atom": -3.3}, {"order": "spins opposed in half of the Gd1–Gd2 pairs at 3.68 Å, half of the Gd2–Gd2 pairs at 3.92 Å, all of the Gd1–Gd2 pairs at 4.95 Å and all at 6.31 Å", "energy_meV_per_magnetic_atom": -3.2}, {"order": "spins opposed in half of the Gd1–Gd2 pairs at 3.68 Å, half of the Gd2–Gd2 pairs at 3.92 Å, all of the Gd1–Gd2 pairs at 4.95 Å and none at 6.31 Å", "energy_meV_per_magnetic_atom": -3.2}, {"order": "parallel spins", "energy_meV_per_magnetic_atom": 0}]}, "ground_state": {"method": "r²SCAN", "program": "dft", "energy_above_hull_meV_per_atom": 0}, "notes_on_the_results": {"notes": ["By their coarse meshes of k-points, the list's energies can be several meV off.", "The magnetic order is undecided, since the lowest states are too close to rank with confidence. One of them has a net moment of 7.0 μB per formula unit, and the values are for another. Spins are opposed in all of the Gd1–Gd2 pairs at 3.68 Å and in none of the Gd1–Gd1 pairs at 3.69 Å. The spins form alternating (010) layers, 1.8 Å apart. The pairs that O bridges at over 140° are Gd–O–Gd at 4.95 Å (155°), all parallel.", "This is the lowest state found from 26 collinear starts. The list's distances and energies, per Gd, are from rougher runs with fewer k-points, on the structure relaxed from parallel spins. With the full k-points, and relaxed only where that promised a gain, this state lies 3.3 meV per Gd below parallel spins. Relaxing this order promised next to no gain, so its structure is the one to which the parallel start relaxed. The list leaves out further states, from −3.2 up."]}}